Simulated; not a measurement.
{"formula": "Li3PrAs2", "space_group": "P-3m1", "property": "relaxed structure and formation energy", "method": {"name": "r²SCAN", "program": "our DFT code", "known_error": "On compounds of trivalent lanthanides with 4f in the core in our tests, it missed measured volumes by 1.5% and five formation enthalpies by 0.1 eV per atom on average. Its competing phases and elements may have used any of our builds. Put on one zero, their energies agreed within 0.13 meV per atom in nine of ten, but about one magnetic run in fifty ended in another state."}, "notes": ["A learned potential took the relaxation's first steps, and DFT finished it. No distortion of lower symmetry was looked for, except any that an order of spins or orbitals brings, so the crystal may be unstable against one.", "The hull is built from a list of measured and predicted phases of these elements, in the same method. Most of those were relaxed by a learned potential and then loosely by DFT, which in a few left the potential's cell as it was.", "A label such as Li1 counts that element's sites, in the structure's order.", "Our list of phases has no other structure of this formula, so none was compared.", "Pr is calculated as trivalent, with its 4f electrons held in the core, so their moment and levels are left out. Its PAW file is pslibrary's, regenerated with an added f projector that was set by agreement with VASP.", "Holding 4f in the core leaves false steps in formation energy from one lanthanide to the next. The energy above the hull mostly cancels these steps. A frozen 4f shell overstates the lanthanides' contraction. In our r²SCAN tests against measured cells, insulators' volumes were typically 2% too large with Pr or Nd and 1 to 2% too small with Dy to Tm, against 0.5% too large with Y, La or Lu."], "caution": "Some of these results are doubtful; see the notes after them.", "values": {"formation_energy_eV_per_atom": -1.15, "energy_above_hull_meV_per_atom": 0, "band_gap_eV": 0.34, "gap_is_direct": false, "least_direct_gap_eV": 1.06, "density_g_per_cm3": 4.59, "volume_Å3_per_atom": 18.77, "magnetic_order_without_4f_moments": "none", "dimensions_of_bonding": 3, "is_polar": false, "nearest_neighbours_Å": {"Li–As": 2.58, "Li–Li": 2.68, "Pr–As": 3.08}, "neighbours": {"Li1": "6 Li at 2.68 Å, 6 As at 3.00 Å and 2 Pr at 3.50 Å", "Li2": "4 As (3 at 2.58 and 1 at 2.67 Å), 3 Li at 2.68 Å and 3 Pr at 3.53 Å [LiAs₄ tetrahedron, angles 105 to 113°; 3 more Li at 3.18 Å]", "Pr": "6 As at 3.08 Å and 8 Li (2 at 3.50 and 6 at 3.53 Å) [PrAs₆ octahedron]", "As": "7 Li (3 at 2.58, 1 at 2.67 and 3 at 3.00 Å) and 3 Pr at 3.08 Å"}, "lowest_mixture_of_other_formulas": [{"formula": "Li3As", "space_group": "P6_3/mmc", "share_of_atoms": 0.667, "formation_energy_eV_per_atom": -0.823, "structure_is_from": "the Materials Project"}, {"formula": "PrAs", "space_group": "Fm-3m", "share_of_atoms": 0.333, "formation_energy_eV_per_atom": -1.77, "structure_is_from": "the Materials Project"}], "energy_above_that_mixture_meV_per_atom": -12}, "structure": {"cell": {"a": 4.313, "c": 6.991}, "sites": [["Li", "1a", 0, 0, 0], ["Li", "2d", "1/3", "2/3", 0.1418], ["Pr", "1b", 0, 0, 0.5], ["As", "2d", "1/3", "2/3", 0.7598]], "relaxed_in": "r²SCAN", "before_relaxation": {"source": "a calculated one, made by putting other elements into a structure from the Materials Project or the Crystallography Open Database and relaxing it with the learned potential PET-OMat", "space_group": "P-3m1", "cell": {"a": 4.323, "c": 6.979}, "sites": [["Li", "1a", 0, 0, 0], ["Li", "2d", "1/3", "2/3", 0.1443], ["Pr", "1b", 0, 0, 0.5], ["As", "2d", "1/3", "2/3", 0.7601]]}}, "notes_on_the_results": {"notes": ["With a gap as narrow as this crystal's, r²SCAN can put the wrong valley lowest, as it does in Ge.", "Through its 6 As, Li1 shares faces with 6 Li and 2 Pr, edges with 6 Li, and corners with 6 Li (Li–As–Li 131°) and 12 Pr. Through its 4 As, Li2 shares faces with 3 Li, edges with 3 Li and 3 Pr, and corners with 9 Li (Li–As–Li 113 to 131°) and 6 Pr. Through its 6 As, Pr shares faces with 2 Li, edges with 6 Li and 6 Pr, and corners with 24 Li.", "The formation energy is relative to bcc Li, double hcp Pr and black As (not its usual form).", "The relaxed crystal is itself among the listed phases, one built by analogy with a form of Li₃NdAs₂.", "No moments survive from a start with parallel spins.", "The band gap is indirect, from Γ to L. The least direct gap lies at L.", "In r²SCAN, a gap as narrow as this crystal's is often half the real one, or less."]}, "run_times": {"relaxation_and_ground_state": ["The learned potential PET-OMat, first guess at the structure, which DFT may not use (6 atoms): 8 s on 4 vCPUs (Intel Xeon).", "Our DFT code, r²SCAN single point, 3 runs (6 atoms): from 9 s (450 k-points) to 12 s (108 k-points, spin-polarised) on 4 vCPUs (Intel Xeon), summing to 32 s.", "Our DFT code, r²SCAN relaxation (6 atoms, 240 k-points, 5 steps): 11 s on 4 vCPUs (Intel Xeon).", "Our DFT code, r²SCAN single point with band energies, 2 runs (6 atoms, 243 k-points): 10 s (bands at 34 k-points) and 12 s (bands at 142 k-points) on 4 vCPUs (Intel Xeon).", "Together these used 4.9 vCPU-minutes."]}}